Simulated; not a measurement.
{"series": "The ions of Ru(allyl)X, in the gas", "what_changes": "the ligand X", "about": "These values are gathered from the members' own records, and the series may have further members that aren't given here. A pair of members is compared in the methods that have both. The methods disagree on it if two put it in opposite orders, each by more than any stated margin, and it's otherwise too close to tell if one is within that margin. Signs are counted likewise. A percentage is null where the mean size is within the margin. Agreement between methods doesn't show that they're right.", "quantities": [{"quantity": "the vertical ionisation energy, in eV", "methods_and_checks": ["Single points in PySCF, in a triple-zeta basis with diffuse functions (quadruple zeta for CCSD(T)), on ωB97X-D3(BJ) structures, with a shared spin–orbit shift and, unless the value is vertical, zero-point energy. A member may never have been made. The check that follows covers only the members that are marked as within it. On 24 measured vertical ionisation energies of transition metals' compounds (d⁰ and d¹⁰ halides and oxides, metallocenes and two carbonyls), ωB97M-V is off by a mean of 0.22 eV (2.3%), which passes the limit of 5% that was set beforehand, as do its trends."], "members": [{"member": "RuCp(allyl) (X = Cp)", "ωB97M-V": 6.96, "PBE0-D3(BJ)": 6.91, "r²SCAN-D4": 6.9, "B2GP-PLYP-D3(BJ)": 7.07}, {"member": "Ru(allyl)2 (X = allyl, allyl)", "note": "The triplet of Ru(allyl)2 lies too close to its singlet to be sure of its spin.", "ωB97M-V": 6.97, "PBE0-D3(BJ)": 6.92, "r²SCAN-D4": 6.95, "B2GP-PLYP-D3(BJ)": 7.08, "CCSD(T)": 7.12}, {"member": "Ru(allyl)Br (X = Br)", "ωB97M-V": 8.23, "PBE0-D3(BJ)": 8.06, "r²SCAN-D4": 7.93, "B2GP-PLYP-D3(BJ)": 8.25, "CCSD(T)": 8.21}, {"member": "Ru(allyl)I (X = I)", "ωB97M-V": 8.06, "PBE0-D3(BJ)": 7.87, "r²SCAN-D4": 7.73, "B2GP-PLYP-D3(BJ)": 8.07, "CCSD(T)": 7.98}], "agreement": {"margin": 0.05, "all methods": {"on_each_member's_sign": {"agree": 4, "disagree": 0}, "on_each_pair's_order": {"agree": 5, "disagree": 0, "too_close_to_tell": 1}}, "PBE0-D3(BJ) against ωB97M-V": {"on_each_member's_sign": {"agree": 4, "disagree": 0}, "on_each_pair's_order": {"agree": 5, "disagree": 0, "too_close_to_tell": 1}, "mean_difference": -0.115, "mean_absolute_difference_as_percent_of_the_mean_size": 1.5, "mean_absolute_difference_in_changes_between_members_as_percent_of_their_mean_size": 11.0}, "r²SCAN-D4 against ωB97M-V": {"on_each_member's_sign": {"agree": 4, "disagree": 0}, "on_each_pair's_order": {"agree": 5, "disagree": 0, "too_close_to_tell": 1}, "mean_difference": -0.177, "mean_absolute_difference_as_percent_of_the_mean_size": 2.3, "mean_absolute_difference_in_changes_between_members_as_percent_of_their_mean_size": 23.9}, "B2GP-PLYP-D3(BJ) against ωB97M-V": {"on_each_member's_sign": {"agree": 4, "disagree": 0}, "on_each_pair's_order": {"agree": 5, "disagree": 0, "too_close_to_tell": 1}, "mean_difference": 0.0625, "mean_absolute_difference_as_percent_of_the_mean_size": 0.8, "mean_absolute_difference_in_changes_between_members_as_percent_of_their_mean_size": 8.0}, "CCSD(T) against ωB97M-V": {"on_each_member's_sign": {"agree": 3, "disagree": 0}, "on_each_pair's_order": {"agree": 3, "disagree": 0}, "mean_difference": 0.0167, "mean_absolute_difference_as_percent_of_the_mean_size": 1.1, "mean_absolute_difference_in_changes_between_members_as_percent_of_their_mean_size": 18.3}}}, {"quantity": "the adiabatic ionisation energy, in eV", "methods_and_checks": ["Single points in PySCF, in a triple-zeta basis with diffuse functions (quadruple zeta for CCSD(T)), on ωB97X-D3(BJ) structures, with a shared spin–orbit shift and, unless the value is vertical, zero-point energy. A member may never have been made. Each ion has the lowest form that any start reached. Other isomers weren't searched for, and may lie lower. The check that follows covers only the members that are marked as within it. On 23 measured adiabatic ionisation energies of transition metals' compounds (small oxides, carbonyls, Cp compounds and three monofluorides), ωB97M-V is off by a mean of 0.22 eV (2.9%), which passes the limit of 5% that was set beforehand, as do its trends."], "members": [{"member": "RuCp(allyl) (X = Cp)", "ωB97M-V": 6.71, "PBE0-D3(BJ)": 6.63, "r²SCAN-D4": 6.59, "B2GP-PLYP-D3(BJ)": 6.7}, {"member": "Ru(allyl)2 (X = allyl, allyl)", "note": "The triplet of Ru(allyl)2 lies too close to its singlet to be sure of its spin.", "ωB97M-V": 6.47, "PBE0-D3(BJ)": 6.48, "r²SCAN-D4": 6.52, "B2GP-PLYP-D3(BJ)": 6.61, "CCSD(T)": 6.65}, {"member": "Ru(allyl)Br (X = Br)", "note": "The methods disagree on the spin of Ru(allyl)Br⁺: the doublet is lower in B2GP-PLYP-D3(BJ), by up to 0.09 eV. The relaxed Ru(allyl)Br⁺ is taken as the quartet in every method.", "ωB97M-V": 7.9, "PBE0-D3(BJ)": 7.78, "r²SCAN-D4": 7.69, "B2GP-PLYP-D3(BJ)": 7.94, "CCSD(T)": 7.91}, {"member": "Ru(allyl)I (X = I)", "note": "The methods disagree on the spin of Ru(allyl)I⁺: the quartet is lower in PBE0-D3(BJ) and r²SCAN-D4, by up to 0.13 eV. The relaxed Ru(allyl)I⁺ is taken as the doublet in every method.", "ωB97M-V": 7.83, "PBE0-D3(BJ)": 7.79, "r²SCAN-D4": 7.7, "B2GP-PLYP-D3(BJ)": 7.65, "CCSD(T)": 7.74}], "agreement": {"margin": 0.05, "all methods": {"on_each_member's_sign": {"agree": 4, "disagree": 0}, "on_each_pair's_order": {"agree": 5, "disagree": 0, "too_close_to_tell": 1}}, "PBE0-D3(BJ) against ωB97M-V": {"on_each_member's_sign": {"agree": 4, "disagree": 0}, "on_each_pair's_order": {"agree": 5, "disagree": 0, "too_close_to_tell": 1}, "mean_difference": -0.0575, "mean_absolute_difference_as_percent_of_the_mean_size": 0.9, "mean_absolute_difference_in_changes_between_members_as_percent_of_their_mean_size": 7.9}, "r²SCAN-D4 against ωB97M-V": {"on_each_member's_sign": {"agree": 4, "disagree": 0}, "on_each_pair's_order": {"agree": 5, "disagree": 0, "too_close_to_tell": 1}, "mean_difference": -0.103, "mean_absolute_difference_as_percent_of_the_mean_size": 1.8, "mean_absolute_difference_in_changes_between_members_as_percent_of_their_mean_size": 14.6}, "B2GP-PLYP-D3(BJ) against ωB97M-V": {"on_each_member's_sign": {"agree": 4, "disagree": 0}, "on_each_pair's_order": {"agree": 6, "disagree": 0}, "mean_difference": -0.0025, "mean_absolute_difference_as_percent_of_the_mean_size": 1.3, "mean_absolute_difference_in_changes_between_members_as_percent_of_their_mean_size": 18.7}, "CCSD(T) against ωB97M-V": {"on_each_member's_sign": {"agree": 3, "disagree": 0}, "on_each_pair's_order": {"agree": 3, "disagree": 0}, "mean_difference": 0.0333, "mean_absolute_difference_as_percent_of_the_mean_size": 1.3, "mean_absolute_difference_in_changes_between_members_as_percent_of_their_mean_size": 18.9}}}, {"quantity": "the adiabatic electron affinity, in eV", "methods_and_checks": ["Single points in PySCF, in a triple-zeta basis with diffuse functions (quadruple zeta for CCSD(T)), on ωB97X-D3(BJ) structures, with a shared spin–orbit shift and, unless the value is vertical, zero-point energy. A member may never have been made. Each ion has the lowest form that any start reached. Other isomers weren't searched for, and may lie lower. The check that follows covers only the members that are marked as within it. On 36 measured adiabatic electron affinities of transition metals' compounds (mostly oxides and carbonyls, with only two halides), ωB97M-V is off by a mean of 0.20 eV (9.8%), which passes the limit of 12% that was set beforehand, as do its trends."], "members": [{"member": "RuCp(allyl) (X = Cp)", "ωB97M-V": 0.64, "PBE0-D3(BJ)": 0.65, "r²SCAN-D4": 0.73, "B2GP-PLYP-D3(BJ)": 0.68}, {"member": "Ru(allyl)2 (X = allyl, allyl)", "note": "The triplet of Ru(allyl)2 lies too close to its singlet to be sure of its spin.", "ωB97M-V": 1.12, "PBE0-D3(BJ)": 1.1, "r²SCAN-D4": 1.15, "B2GP-PLYP-D3(BJ)": 1.17, "CCSD(T)": 1.17}, {"member": "Ru(allyl)Br (X = Br)", "ωB97M-V": 1.8, "PBE0-D3(BJ)": 1.68, "r²SCAN-D4": 1.67, "B2GP-PLYP-D3(BJ)": 1.88, "CCSD(T)": 1.88}, {"member": "Ru(allyl)I (X = I)", "ωB97M-V": 1.93, "PBE0-D3(BJ)": 1.8, "r²SCAN-D4": 1.78, "B2GP-PLYP-D3(BJ)": 2.0, "CCSD(T)": 1.99}], "agreement": {"margin": 0.05, "all methods": {"on_each_member's_sign": {"agree": 4, "disagree": 0}, "on_each_pair's_order": {"agree": 6, "disagree": 0}}, "PBE0-D3(BJ) against ωB97M-V": {"on_each_member's_sign": {"agree": 4, "disagree": 0}, "on_each_pair's_order": {"agree": 6, "disagree": 0}, "mean_difference": -0.065, "mean_absolute_difference_as_percent_of_the_mean_size": 5.1, "mean_absolute_difference_in_changes_between_members_as_percent_of_their_mean_size": 11.4}, "r²SCAN-D4 against ωB97M-V": {"on_each_member's_sign": {"agree": 4, "disagree": 0}, "on_each_pair's_order": {"agree": 6, "disagree": 0}, "mean_difference": -0.04, "mean_absolute_difference_as_percent_of_the_mean_size": 7.3, "mean_absolute_difference_in_changes_between_members_as_percent_of_their_mean_size": 19.3}, "B2GP-PLYP-D3(BJ) against ωB97M-V": {"on_each_member's_sign": {"agree": 4, "disagree": 0}, "on_each_pair's_order": {"agree": 6, "disagree": 0}, "mean_difference": 0.06, "mean_absolute_difference_as_percent_of_the_mean_size": 4.4, "mean_absolute_difference_in_changes_between_members_as_percent_of_their_mean_size": 3.1}, "CCSD(T) against ωB97M-V": {"on_each_member's_sign": {"agree": 3, "disagree": 0}, "on_each_pair's_order": {"agree": 3, "disagree": 0}, "mean_difference": 0.0633, "mean_absolute_difference_as_percent_of_the_mean_size": 3.9, "mean_absolute_difference_in_changes_between_members_as_percent_of_their_mean_size": 3.7}}}, {"quantity": "the peak of the total cross section for ionisation by electrons, in Å²", "methods_and_checks": ["The binary-encounter-Bethe (BEB) model, on PySCF's Hartree–Fock orbitals with its threshold moved to DFT's ionisation energy, or on G₀W₀'s levels from ωB97X-D3(BJ). Both have core potentials beyond Ne. On 1 measured peak cross section of a transition metal's compound, BEB on Hartree–Fock's levels is off by 0.30 Å² (2.0%), but that is too few to judge."], "members": [{"member": "RuCp(allyl) (X = Cp)", "BEB on Hartree–Fock's levels": 24.2, "BEB on G₀W₀'s levels": 28.6}, {"member": "Ru(allyl)2 (X = allyl, allyl)", "note": "The triplet of Ru(allyl)2 lies too close to its singlet to be sure of its spin.", "BEB on Hartree–Fock's levels": 21.5, "BEB on G₀W₀'s levels": 25.0}, {"member": "Ru(allyl)Br (X = Br)", "BEB on Hartree–Fock's levels": 16.2, "BEB on G₀W₀'s levels": 18.9}, {"member": "Ru(allyl)I (X = I)", "BEB on Hartree–Fock's levels": 17.6, "BEB on G₀W₀'s levels": 20.2}], "agreement": {"BEB on G₀W₀'s levels against BEB on Hartree–Fock's levels": {"on_each_member's_sign": {"agree": 4, "disagree": 0}, "on_each_pair's_order": {"agree": 6, "disagree": 0}, "mean_difference": 3.3, "mean_absolute_difference_as_percent_of_the_mean_size": 16.6, "mean_absolute_difference_in_changes_between_members_as_percent_of_their_mean_size": 22.2}}}, {"quantity": "the mean static electronic polarisability, in Å³", "methods_and_checks": ["ωB97M-V without its VV10 term, in PySCF, with all electrons in x2c-TZVPPall and diffuse functions. The polarisability is the electronic part alone, from the dipole in small static fields. The check that follows covers only the members that are marked as within it. On 16 measured polarisabilities (of hydrides, halides, three metallocenes and OsO4), ωB97M-V is off by a mean of 0.31 Å³ (3.6%), which passes the limit of 6% that was set beforehand, as do its trends."], "members": [{"member": "RuCp(allyl) (X = Cp)", "ωB97M-V": 18.0}, {"member": "Ru(allyl)2 (X = allyl, allyl)", "note": "The triplet of Ru(allyl)2 lies too close to its singlet to be sure of its spin.", "ωB97M-V": 16.3}, {"member": "Ru(allyl)Br (X = Br)", "ωB97M-V": 14.3}, {"member": "Ru(allyl)I (X = I)", "ωB97M-V": 16.8}]}]}